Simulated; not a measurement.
{"formula": "Ti2FeIr2CuIn2", "space_group": "P-4m2", "property": "magnetic moments under pressure", "method": {"name": "r²SCAN, from cells of slightly less and more volume with the shape and atoms relaxed, at 0 K", "program": "dft", "known_error": "In our tests of r²SCAN on three strongly magnetic metals, the net moment's fall with pressure was within 12% of the measured one in two of them, but three times too small in YFe₂, and in 29 crystals whose d ln m/d ln V was 1 or more, another meta-GGA found no magnetic order in half, and typically differed by a factor of two in the rest."}, "notes": ["The values leave out spin–orbit coupling.", "The remaining notes are on the crystal's structure and ground state.", "r²SCAN puts the magnetic metals Cr, Fe and Co too low in energy beside many of their compounds, so one that has been made can seem unstable, most of all where that element is among its competing phases.", "r²SCAN can give a metal moments that are too large, or that the real one lacks, and can choose the wrong order."], "structure": {"cell": {"a": 4.418, "c": 6.306}, "sites": [["Ti", "2g", 0, 0.5, 0.2423], ["Fe", "1a", 0, 0, 0], ["Ir", "1b", 0.5, 0.5, 0], ["Ir", "1d", 0, 0, 0.5], ["Cu", "1c", 0.5, 0.5, 0.5], ["In", "2g", 0, 0.5, 0.7475]], "relaxed_in": "r²SCAN", "starting_structure": "a calculated one from the Open Quantum Materials Database"}, "values": {"log_moment_slope_with_log_volume": 1.36, "hydrostatic_bulk_modulus_GPa": 175}, "ground_state": {"method": "r²SCAN", "program": "dft", "energy_above_hull_meV_per_atom": 94, "magnetic_order": "antiferromagnetic"}, "notes_on_the_results": {"notes": ["With 2% less and more volume (steps of 0.02 in ln V), and the shape and atoms relaxed, in the same magnetic order, the pressure changes by +3.65 and −3.34 GPa, which is a bulk modulus of 175 GPa. Each 1% of volume changes a by 0.32% and c by 0.36%.", "The integral of the spin density's size, which is 0.43 μB per atom, changes by −2.84% when squeezed and by +2.59% when stretched, so d ln m/d ln V is 1.36."]}, "run_times": {"this_property": ["r²SCAN relaxation in a fixed cell, 5 runs (16 atoms, 360 k-points, spin-polarised): from 40 s (1 step) to 2.4 min (4 steps) on 16 vCPUs (Intel Xeon), summing to 6.3 min."]}}